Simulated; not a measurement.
{"property": "cleavage", "host": "Y", "host_structure": "hcp", "plane": "(0 0 0 1)", "series": ["The cleavage of hcp Y", "The cleavage of hcp crystals on (0 0 0 1)"], "definition": "The work of separation is the energy to part the crystal at a cut, per unit area, and so is the sum of the two new faces' energies. The rigid one moves the two sides apart with no atom relaxed, and the traction is its slope with the opening. The cut is the one with the lowest relaxed work that was found in the plane's own cell, and the lowest work also counts any wider cell that was searched. Griffith's toughness is the stress intensity at which a sharp mode-I crack on this plane releases the lowest work, by anisotropic elasticity in plane strain. It is given as a range over the directions of the crack's front. It leaves out lattice trapping and plastic flow, so a ductile metal's real toughness is far higher. The z axis is the plane's normal, so a slab's upper face is (0 0 0 1).", "method": "r²SCAN in VASP 6.6.1 (a patched build), on 6 atoms that are 17.1 Å thick, in a cell of 3.69 × 3.69 Å at 60°, with about 12.5 Å of vacuum once they're apart. The learned potential PET-MAD ranked 1 cut of the plane's own cell, and searched the lowest for other forms, in 32 relaxations from shakes and bursts of heat. It searched 1 doubled cell and the 2×2 one likewise, for reconstructions and stepped cuts, in 179 more. r²SCAN then relaxed the starts that are listed, and every value and structure here is DFT's. No atom was added or removed, and a reconstruction of a longer period would be missed. Proposed forms in which a layer peels off, or a whole dense plane of a clean face slides onto other sites, were left out, since in a metastable crystal they begin another phase. The slab's middle, with 2 of its atoms, was held as in the crystal. The rest was relaxed on 100 k-points, and the energy is on 243 k-points, with Methfessel–Paxton smearing of 0.16 eV and, where its faces differ, a dipole correction. A relaxation had that only if the slab has a gap and its two vacuum levels differ by over 1 eV. The closed cell has the same points in the plane, and its cut was opened by lengthening its third vector, with fewer points along that as it opens, which can move the curve's tail by up to 3% of the work. All values are from plane waves to 600 eV and the PAW dataset Y_sv. Stresses were corrected for the basis's Pulay stress. The clean cells were run without spin. PBEsol, RPBE and r²SCAN+rVV10 repeated the key energies, and the traction at r²SCAN's peak, as single points on its structures, strained to their own lattices, but for r²SCAN+rVV10, which is on r²SCAN's. The other functionals had the starting moments of r²SCAN's magnetic states, and tried no others. Bader's charges aren't given, since this crystal's density seems to have maxima between its atoms, each of which critic2 gives to one neighbour by chance. Neighbours are listed out to 4.34 Å, or to 1.22 times the nearest one's distance if that is more, and gaps are those on the k-mesh. There is no spin–orbit coupling, zero-point motion or temperature.", "known_errors": "The main method missed its check against published measurements, most of them taken from abstracts or at second hand: Griffith's toughness was off by 64% (1.3 MPa√m) at the median of 12 measured planes of metallic crystals, and too low in 9, as plastic flow adds to the real one, and the order was right in 60% of the pairs whose measurements differ by over 30%. The plane of lowest toughness was one that is seen to cleave most readily in 36 of 47 crystals. In a sample of planes, a finer k-mesh or a thicker slab moved the work by under 1%, but by 3% where a face reconstructs deeply. Single points in a second code, our DFT code, on the same structures gave most works within 2%, and all within about 4%. With dispersion a slab still attracts its images: twice the vacuum raised such functionals' works by up to 0.013 J/m², which is 3% of a layered crystal's. A harder search of the wider cells was then added wherever a wider form competes, except in metallic elements, but such a plane may have a still lower one. The traction is that of the cut of the lowest rigid work, and on the learned potential another cut's peak is over 10% lower in 4% of planes.", "doubts": ["r²SCAN gives the unstrained Y moments of up to 0.39 μB, which lower it by 30 meV an atom. It isn't a ferromagnet, so that was taken as the functional's error, and its own atoms were given no moments."], "rigid_work_of_separation_J_per_m2": {"r2SCAN": 2.22, "PBEsol": 2.23, "RPBE": 1.879, "r2SCAN+rVV10": 2.45}, "relaxed_work_of_separation_J_per_m2": {"r2SCAN": 2.22, "PBEsol": 2.22, "RPBE": 1.866, "r2SCAN+rVV10": 2.44}, "agreement_on_the_lowest_work": "The methods span 0.574 J/m², or 26% of their mean size.", "peak_traction_GPa": {"r2SCAN": 8.34, "PBEsol": 8.31, "RPBE": 7.12, "r2SCAN+rVV10": 8.76}, "agreement_on_the_traction": "The methods span 1.64 GPa, or 20% of their mean size.", "opening_at_the_peak_r2SCAN_ang": 1.15, "Griffith_toughness_r2SCAN_MPa_sqrt_m": [0.385, 0.385], "stiffness_along_the_normal_r2SCAN_GPa": 76, "cut": {"bonds_broken_in_the_cell": "3 Y–Y of 3.55 Å", "outermost_atoms": "1 Y on both faces", "gap_between_its_atomic_planes_ang": 2.85, "bonds_broken_per_nm2": 25.5, "rigid_work_per_broken_bond_r2SCAN_eV": 0.54}, "perfect_crystal_r2SCAN": {"space_group": "P6_3/mmc (194)", "conventional_cell_to_which_the_indices_refer": {"a_ang": 3.686, "c_ang": 5.694, "gamma": 120.0}, "atoms": [{"element": "Y", "neighbours_ang": "6 Y at 3.555, 6 Y at 3.686"}]}, "rigid_opening_r2SCAN": {"columns": ["opening_ang", "energy_J_per_m2", "traction_GPa"], "rows": ["0 | 0.0 | 0.0", "0.15 | 0.027 | 3.32", "0.3 | 0.095 | 5.52", "0.45 | 0.188 | 6.64", "0.6 | 0.291 | 6.96", "0.8 | 0.434 | 7.63", "1.05 | 0.636 | 8.3", "1.15 | 0.72 | 8.34", "1.4 | 0.927 | 8.07", "1.9 | 1.302 | 6.72", "2.6 | 1.696 | 4.58", "3.6 | 2.028 | 2.14", "apart | 2.224 | –"]}, "starts_on_the_coarser_mesh_r2SCAN": [{"start": "the rigid cut", "work_J_per_m2": 2.22, "ended": "as the one given"}, {"start": "a shake of the best", "work_J_per_m2": 2.22}], "relaxed_slab_r2SCAN": {"work_function_eV": 3.24, "outermost_atoms_of_either_face": [{"element": "Y", "depth_ang": 0.0, "moved_outwards_ang": -0.04, "moved_sideways_ang": 0.0, "neighbours_ang": "3 Y at 3.512, 6 Y at 3.686"}], "structure": {"cell_ang": [[3.686, 0.0, 0.0], [1.843, 3.192, 0.0], [0.0, 0.0, 26.7]], "atoms_ang": ["Y -1.843 -1.064 6.292", "Y -1.843 1.064 9.086", "Y -1.843 -1.064 11.944", "Y -1.843 1.064 14.792", "Y -1.843 -1.064 17.650", "Y -1.843 1.064 20.444"]}}, "run_times": ["r²SCAN relaxation of the crystal, in VASP (2 atoms): 775 s on 16 vCPUs (AMD EPYC).", "a search of cuts and their faces on the learned potential PET-MAD (6 atoms): 59 s on 16 vCPUs (AMD EPYC).", "r²SCAN relaxation of a slab, in VASP (6 atoms): 136 s on 16 vCPUs (AMD EPYC).", "r²SCAN relaxation of a slab, from a shake, in VASP (6 atoms): 495 s on 16 vCPUs (Intel Xeon).", "r²SCAN single point of the closed cell, in VASP (6 atoms): 91 s on 16 vCPUs (Intel Xeon).", "r²SCAN single point of a slab, in VASP, 2 runs (6 atoms): 183 to 318 s each on 16 vCPUs (AMD EPYC).", "r²SCAN single point of a partly opened cut, in VASP, 11 runs (6 atoms): 110 to 191 s each on 16 vCPUs (AMD EPYC, Intel Xeon).", "PBEsol relaxation of the crystal, in VASP (2 atoms): 134 s on 16 vCPUs (Intel Xeon).", "PBEsol single point of the closed cell, in VASP (6 atoms): 62 s on 16 vCPUs (AMD EPYC).", "PBEsol single point of a slab, in VASP, 2 runs (6 atoms): 58 to 95 s each on 16 vCPUs (AMD EPYC, Intel Xeon).", "PBEsol single point of a partly opened cut, in VASP (6 atoms): 70 s on 16 vCPUs (AMD EPYC).", "RPBE relaxation of the crystal, in VASP (2 atoms): 79 s on 16 vCPUs (Intel Xeon).", "RPBE single point of the closed cell, in VASP (6 atoms): 53 s on 16 vCPUs (AMD EPYC).", "RPBE single point of a slab, in VASP, 2 runs (6 atoms): 91 to 96 s each on 16 vCPUs (AMD EPYC).", "RPBE single point of a partly opened cut, in VASP (6 atoms): 60 s on 16 vCPUs (AMD EPYC).", "r²SCAN+rVV10 single point of the closed cell, in VASP (6 atoms): 107 s on 16 vCPUs (Intel Xeon).", "r²SCAN+rVV10 single point of a slab, in VASP, 2 runs (6 atoms): 196 to 267 s each on 16 vCPUs (AMD EPYC).", "r²SCAN+rVV10 single point of a partly opened cut, in VASP (6 atoms): 216 s on 16 vCPUs (AMD EPYC).", "a search of faces in a wider cell on the learned potential PET-MAD, 2 runs (12 to 24 atoms): 86 to 227 s each on 16 vCPUs (AMD EPYC).", "r²SCAN phonons and stiffness of the unstrained crystal, in VASP (36 atoms): 7,077 s on 32 vCPUs (AMD EPYC)."]}